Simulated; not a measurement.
{"formula": "Ca2Ir2O7", "space_group": "Fd-3m", "property": "surface energy and work function", "of": {"face": "(1 0 0)", "termination": "half a plane of Ca2Ir2, with O at 0.73 Å beneath it as cut"}, "method": {"name": "r²SCAN on a slab", "program": "dft"}, "notes": ["The cut leaves half of one plane on each side, and a face that ends in a whole plane can have very different values.", "The cut breaks 15.4 Ca–O (2.21 to 2.56 Å) and 11.6 Ir–O (1.95 Å) bonds per nm², for the two new faces together.", "The slab is bare and stoichiometric. A learned potential (PET-OMat) chose its cut and starting positions, from which r²SCAN relaxed it.", "The values leave out spin–orbit coupling.", "The remaining notes are on the crystal's structure and ground state.", "Without a U, r²SCAN can turn an insulating oxide or halide with moments into a metal.", "r²SCAN can give a metal moments that are too large, or that the real one lacks, and can choose the wrong order."], "caution": "Some of these results are doubtful; see the notes after them.", "values": {"surface_energy_J_per_m2": null, "work_function_eV": null}, "structure": {"origin_choice": 2, "cell": {"a": 10.189}, "sites": [["Ca", "16c", 0, 0, 0], ["Ir", "16d", 0.5, 0.5, 0.5], ["O", "8a", 0.125, 0.125, 0.125], ["O", "48f", 0.4279, 0.125, 0.125]], "relaxed_in": "r²SCAN", "starting_structure": "a calculated one from the Alexandria database", "slab": {"atoms": 44, "thickness_A": 10.2, "surface_cell": {"a": 7.21, "b": 7.2, "gamma": 90.0}}}, "ground_state": {"method": "r²SCAN", "program": "dft", "energy_above_hull_meV_per_atom": 0, "magnetic_order": "ferromagnetic"}, "notes_on_the_results": {"notes": ["The slab, or the cell that it's set against, may not have kept the crystal's state of spins and orbitals. So its figures are unreliable, and none is given as a value.", "The remaining notes are on the crystal's structure and ground state.", "The moments vanish in a run with spin–orbit coupling, so the magnetic order that is given may exist only without it."], "on_the_method": {"known_error": "None applies, since it gives no value."}}, "run_times": {"this_property": ["The learned potential PET-OMat, first guess at the structure, which DFT may not use (22 atoms): 8 s on 4 vCPUs (Intel Xeon).", "The learned potential PET-OMat, screening and relaxations of candidate slabs, 4 runs: from 94 s (at most 96 atoms, 1 face) to 2.7 min (at most 96 atoms, 4 faces) on 16 vCPUs, summing to 9.1 min.", "r²SCAN relaxation in a fixed cell (44 atoms, 25 k-points, spin-polarised, cell with vacuum, 6 steps): 7 s on one H100 GPU.", "r²SCAN relaxation in a fixed cell, 5 runs (spin-polarised, cell with vacuum): from 2.6 min (44 atoms, 25 k-points, 6 steps) to 9.8 min (44 atoms, 25 k-points, 12 steps) on 16 vCPUs (Intel Xeon), summing to 30 min.", "r²SCAN single point, 2 runs (spin-polarised): 4.0 min (44 atoms, 64 k-points, cell with vacuum) and 4.3 min (22 atoms, 768 k-points) on 4 vCPUs.", "r²SCAN single point, 7 runs (spin-polarised): from 3.2 min (44 atoms, 64 k-points, cell with vacuum) to 11 min (66 atoms, 48 k-points, cell with vacuum) on 16 vCPUs (Intel Xeon), summing to 47 min.", "Together these used 23 vCPU-hours and 7 s of an H100.", "These runs were for 6 cuts of its faces together."]}}